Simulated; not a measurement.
{"material": "amorphous Co₇₇P₁₈B₅", "nominal_atomic_percent": {"B": 5.0, "Co": 77.0, "P": 18.0}, "how_its_cells_were_made": "The learned potential PET-OMat-S 1.0 cooled 4 melts of about 100 atoms (starting temperature 2500 to 2600 K) at 69 to 72 K/ps, with its pressure corrected to DFT's, to 45% of their starting temperature, and then to 300 K in a few ps. VASP, in r²SCAN at one k-point, with collinear spin from a ferromagnetic start, then relaxed each glass's atoms and volume at 0 K. So fast a quench leaves more disorder than a real glass has, and the composition may really crystallise or unmix.", "cell": "Number 1 of 4. One cell's values scatter about the glass's.", "atoms_in_the_cell": {"B": 5, "Co": 77, "P": 18}, "structure": {"method": "A learned potential's quench, relaxed in r²SCAN by VASP.", "cubic_cell_side_angstrom": 10.191, "positions_angstrom": {"B": [[1.73, 3.04, 8.55], [1.53, 0.11, 9.75], [8.02, 9.63, 1.46], [8.26, 4.11, 3.84], [5.1, 6.48, 3.51]], "Co": [[2.46, 5.57, 5.9], [9.43, 0.94, 8.12], [0.53, 9.4, 4.79], [1.21, 0.31, 1.67], [7.79, 8.16, 0.03], [3.08, 4.54, 8.11], [4.58, 8.15, 7.38], [8.28, 9.12, 8.16], [4.84, 4.98, 4.75], [6.17, 8.2, 4.03], [1.79, 8.38, 0.15], [6.17, 1.13, 5.54], [0.97, 4.54, 4.05], [4.2, 3.81, 10.13], [5.06, 0.29, 3.41], [1.8, 3.16, 6.4], [8.82, 5.71, 5.01], [9.86, 7.3, 1.09], [8.99, 1.24, 1.58], [4.34, 2.44, 2.12], [0.44, 1.84, 9.91], [1.65, 4.13, 10.18], [8.58, 0.51, 5.8], [7.51, 10.0, 3.5], [7.54, 2.15, 3.88], [4.3, 8.01, 2.55], [3.06, 5.98, 3.39], [9.97, 3.28, 8.0], [6.59, 6.52, 5.72], [6.59, 1.32, 1.88], [6.66, 6.91, 8.28], [7.86, 7.69, 2.46], [7.7, 3.72, 1.73], [6.62, 8.91, 6.38], [2.92, 9.39, 3.96], [9.76, 9.58, 0.06], [8.3, 2.75, 9.59], [1.82, 7.99, 2.41], [4.15, 7.4, 5.12], [5.95, 2.49, 8.62], [8.54, 8.22, 4.79], [0.12, 7.03, 3.7], [9.69, 9.16, 2.61], [9.68, 7.27, 8.73], [9.37, 5.03, 10.01], [4.7, 3.21, 6.45], [4.67, 5.81, 6.96], [5.81, 9.06, 9.1], [6.02, 9.25, 1.45], [1.17, 1.86, 4.45], [6.65, 4.74, 9.73], [9.19, 5.36, 2.54], [1.67, 2.81, 2.12], [5.23, 4.96, 2.0], [0.46, 7.19, 6.35], [0.89, 5.32, 8.07], [2.76, 1.75, 0.13], [1.97, 1.13, 7.99], [7.47, 0.48, 9.9], [3.29, 9.53, 8.88], [4.68, 0.61, 7.44], [5.78, 6.92, 0.6], [8.45, 5.18, 7.44], [3.51, 1.33, 5.34], [3.11, 3.53, 4.19], [3.48, 10.04, 1.49], [2.51, 9.24, 6.46], [7.86, 2.56, 7.12], [2.5, 7.17, 8.08], [6.93, 5.71, 3.4], [6.94, 4.04, 5.37], [9.37, 3.09, 5.45], [4.99, 0.9, 10.17], [1.21, 5.58, 1.9], [3.29, 6.23, 0.52], [9.68, 2.97, 3.1], [0.77, 9.14, 8.11]], "P": [[1.99, 7.57, 4.81], [0.26, 4.84, 6.13], [4.66, 9.56, 5.44], [9.92, 3.37, 1.05], [4.11, 8.31, 0.29], [5.29, 2.69, 4.23], [2.84, 1.24, 3.15], [3.75, 2.42, 8.31], [6.95, 0.66, 7.68], [7.77, 6.03, 0.95], [1.17, 6.33, 9.95], [9.5, 0.86, 3.8], [3.11, 4.36, 1.84], [6.06, 2.89, 0.58], [4.76, 5.77, 9.17], [6.42, 4.37, 7.53], [0.67, 0.8, 6.32], [8.42, 7.37, 6.84]]}}, "density": {"method": "The volume that VASP's r²SCAN gave after the learned potential's quench.", "known_error": "Against 31 measured amorphous metals it was 3% high on average, and its root-mean-square error in a change was 9%.", "g_per_cm3": 8.08}}